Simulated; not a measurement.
{"formula": "ZrFeZn", "space_group": "Imma", "property": "orbital make-up of the electronic states", "method": {"name": "r²SCAN, with Löwdin's projections of the states", "program": "our DFT code", "known_error": "In our tests on 61 crystals, our DFT code and VASP agreed within 0.05 eV on a centre and 1 point on a share nine times in ten, but another choice of orbitals often changes a share by 10 to 60% of itself, and typically moves a centre by 0.1 eV, or by 0.3 for an early metal's d and 0.7 for a metal's p."}, "notes": ["Our DFT code projects the states on free atoms' orbitals, made orthogonal by Löwdin's method, and our own script averages over energy, so counts and shares are approximate.", "A shell's centre is the mean energy of the middle 80% of its filled states, over all its element's atoms, and its marks are the means around their 10% and 90% points. Its count includes its share of the bonds, so a formally empty shell has one too.", "In our tests against measurement (in arXiv:1505.05245 and arXiv:2007.11150), r²SCAN put the d states of Zn and Cd 1.6 to 3.2 eV too high.", "Energies are from the Fermi level, and states are counted down to −12 eV, or −17 for Zr 4d and Zn 3d. A shell may have gaps between its marks, so its centre is a mean and needn't be a level. Weight in a distant band can pull a mark far out, and the centre too.", "Densities of states are of both spins, and are converged to about 5%, except beside narrow peaks and in dips. Those at the Fermi level are averaged over about 0.1 eV, so beside a steep edge they take in its tail.", "The rest of the states lies in shells that aren't named, such as most elements' outer s, or in no orbital, as between the atoms. Most metals' empty p shells aren't projected on, so their neighbours' counts and shares take in part of that weight.", "The remaining notes are on the crystal's structure and ground state.", "r²SCAN puts the magnetic metals Cr, Fe and Co too low in energy beside many of their compounds, so one that has been made can seem unstable, most of all where that element is among its competing phases.", "r²SCAN can give a metal moments that are too large, or that the real one lacks, and can choose the wrong order."], "structure": {"cell": {"a": 5.062, "b": 5.127, "c": 7.315}, "sites": [["Zr", "4e", 0, 0.25, 0.621], ["Fe", "4c", 0.25, 0.25, 0.25], ["Zn", "4a", 0, 0, 0]], "relaxed_in": "r²SCAN", "starting_structure": "a calculated one from the Alexandria database"}, "values": {"filled_shells": {"Zr 4d": {"electrons_per_atom": 3.3, "centre_eV": -1.79, "lower_mark_eV": -4.8, "upper_mark_eV": -0.4}, "Fe 3d": {"electrons_per_atom": 6.8, "centre_eV": -2.42, "lower_mark_eV": -3.8, "upper_mark_eV": -0.6}, "Zn 3d": {"electrons_per_atom": 9.9, "centre_eV": -7.21, "lower_mark_eV": -7.6, "upper_mark_eV": -6.8}}, "states_at_the_fermi_level_per_eV_per_atom": 0.7, "mean_states_per_eV_per_atom_in_ranges_from_the_fermi_level": {"−1.5 to 0 eV": 1.0, "−0.3 to 0 eV": 0.79, "0 to 0.3 eV": 0.67, "0 to 1.5 eV": 0.78}, "shares_at_the_fermi_level_percent": {"Zr 4d": 41, "Fe 3d": 38, "Zn 3d": 1, "the rest": 20}, "states_at_the_fermi_level_per_eV_per_atom_of_its_element": {"Zr 4d": 0.86, "Fe 3d": 0.79, "Zn 3d": 0.021}}, "ground_state": {"method": "r²SCAN", "program": "our DFT code", "energy_above_hull_meV_per_atom": 106, "magnetic_order": "ferrimagnetic"}, "notes_on_the_results": {"notes": ["Within 1.5 eV of the Fermi level the density of states, per eV and atom and averaged over about 0.1 eV, is highest (1.18) at −0.50 eV. Within 1.5 eV of the Fermi level it is lowest (0.56) at +0.55 eV."]}, "run_times": {"this_property": ["Our DFT code, r²SCAN single point with density of states (6 atoms, 10×10×10 k-mesh, 18×18×18 k-mesh for the density of states, spin-polarised): 28 s on 16 vCPUs (AMD EPYC)."]}}